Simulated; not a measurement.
{"formula": "C12H14N2O3S", "space_group": "P-1", "property": "effective masses", "method": {"name": "r²SCAN+rVV10 without spin–orbit coupling or phonons, as the bare bands' conductivity masses, averaged over each edge's carriers at 300 K", "program": "The DFT code and BoltzTraP2 26.3.1"}, "notes": ["A carrier's mass is the harmonic mean over directions.", "The distance to the next band is the least at one k-point, among the states within 0.1 eV of the edge.", "A density-of-states mass gives the effective density of states at 300 K, and can lie under the conductivity mass where a band isn't parabolic.", "Values are capped at 50 mₑ. A heavier mass is only rough, and the interpolation's noise can make it far too light.", "Coordinates of k are in the reciprocal axes of the conventional cell.", "The remaining notes are on the crystal's structure and ground state.", "In a crystal of molecules, the gap in r²SCAN+rVV10 was typically 35 to 45% narrower than by G₀W₀ in our tests."], "structure": {"cell": {"a": 8.128, "b": 8.399, "c": 8.774, "alpha": 81.65, "beta": 84.99, "gamma": 81.73}, "sites": [["C", "2i", 0.0142, 0.1886, 0.0675], ["C", "2i", 0.0373, 0.7954, 0.448], ["C", "2i", 0.1379, 0.2927, 0.1024], ["C", "2i", 0.1885, 0.8527, 0.4892], ["C", "2i", 0.2074, 0.6959, 0.4187], ["C", "2i", 0.2429, 0.4643, 0.6529], ["C", "2i", 0.2581, 0.5324, 0.4998], ["C", "2i", 0.2733, 0.6899, 0.257], ["C", "2i", 0.3098, 0.3024, 0.6922], ["C", "2i", 0.3404, 0.4394, 0.3891], ["C", "2i", 0.3882, 0.2106, 0.5799], ["C", "2i", 0.405, 0.2778, 0.4253], ["H", "2i", 0.0221, 0.1443, 0.6545], ["H", "2i", 0.0111, 0.0801, 0.1521], ["H", "2i", 0.0441, 0.2615, 0.4627], ["H", "2i", 0.0404, 0.1523, 0.9525], ["H", "2i", 0.1082, 0.3322, 0.2158], ["H", "2i", 0.1416, 0.4004, 0.0166], ["H", "2i", 0.1843, 0.5357, 0.7412], ["H", "2i", 0.2159, 0.8387, 0.6095], ["H", "2i", 0.2341, 0.9543, 0.4153], ["H", "2i", 0.2616, 0.2221, 0.1019], ["H", "2i", 0.3021, 0.2461, 0.8112], ["H", "2i", 0.4101, 0.5008, 0.1494], ["H", "2i", 0.4374, 0.0849, 0.6148], ["H", "2i", 0.4677, 0.2087, 0.3369], ["O", "2i", 0.1507, 0.7148, 0.9264], ["O", "2i", 0.2999, 0.9541, 0.8853], ["O", "2i", 0.4438, 0.6762, 0.9483], ["N", "2i", 0.2564, 0.8179, 0.1507], ["N", "2i", 0.3454, 0.5371, 0.2456], ["S", "2i", 0.3015, 0.7961, 0.9732]], "relaxed_in": "r²SCAN+rVV10", "starting_structure": "a measured one from the Crystallography Open Database"}, "values": {"electron_mass_mₑ": 4.4, "electron_masses_by_direction_mₑ": {"at 19° from the normal to the ac plane": 1.9, "at 18° from [11−1]": 9.1, "at 8° from [101]": 25}, "electron_density_of_states_mass_mₑ": 6.4, "effective_density_of_conduction_states_at_300_K_per_cm3": 4.1e+20, "conduction_bottom_at": "near k = (0.2, −0.38, 0.15)", "distance_to_the_next_conduction_band_eV": 0.12, "hole_mass_mₑ": 33, "hole_masses_by_direction_mₑ": {"at 12° from [01−1]": 15, "at 21° from [10−1]": "over 50", "at 7° from [111]": "over 50"}, "hole_density_of_states_mass_mₑ": 14, "effective_density_of_valence_states_at_300_K_per_cm3": 1.3e+21, "valence_top_at": "near k = (0.2, −0.38, 0.15)", "distance_to_the_next_valence_band_eV": 0.29}, "ground_state": {"method": "r²SCAN+rVV10", "program": "dft", "energy_above_hull_meV_per_atom": 225, "magnetic_order": "none"}, "notes_on_the_results": {"notes": ["Holes, whose edge lies at a point near k = (0.2, −0.38, 0.15): 15.1 mₑ at 12° from [01−1], 72 at 21° from [10−1] and 100 at 7° from [111], with a harmonic mean of 33.4. Their density-of-states mass, with all bands and valleys, is 14.0 mₑ. At the edge's own wavevector, the next band lies 0.36 eV lower. Among the states within 0.1 eV of the edge, that vertical distance falls to about 0.29 eV.", "The remaining notes are on the crystal's structure and ground state.", "Its volume ends 7% smaller than in the measured structure from which it began. The calculation leaves out thermal and zero-point expansion."], "on_the_method": {"known_error": "We have no test on crystals of molecules or on bands as narrow as its electrons' and holes', whose masses depend strongly on the functional, and whose real carriers often hop as small polarons."}}, "run_times": {"this_property": ["r²SCAN+rVV10 single point with band energies, 6 runs (64 atoms, 3×3×3 k-mesh): from 22 s (bands at 2 k-points) to 82 s (bands at 320 k-points) on 16 vCPUs (Intel Xeon), summing to 5.4 min.", "BoltzTraP2, band interpolation and Boltzmann transport (64 atoms, 4 bands, 566 irreducible k-points): 4 s on 4 vCPUs (AMD EPYC).", "Together these used 87 vCPU-minutes."]}}